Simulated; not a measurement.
{"film": "amorphous In–Ga–Zn oxide (In:Ga:Zn = 5:1:6)", "defect": "one added H", "method": "Plane-wave PAW DFT in VASP 6.6.1, with the potentials In_d, Ga_d_GW, Zn, O and H, at 450 eV, in a periodic amorphous cell of about 72 metal atoms, made self-consistent at the one k-point (¼, ¼, ¼). Each run begins with a rough one in PBEsol, which in a charged cell gives a BRMIX warning, as it starts from neutral atoms. Every run is a single point at a structure that r²SCAN relaxed in our DFT code, in a cell that a learned potential had quenched. A defect's structure is a minimum from a search about one site. It needn't be the lowest there, nor its charge the stable one. The cell has one defect for about 100 O, and a uniform background cancels any charge. Its O are matched to the perfect film's by the least movement, which also names any vacant site, and a distance from the defect is from the nearest of that site and its H. r²SCAN and LAK are meta-GGAs, and HSE06 is a screened hybrid. A shift is a core electron's binding energy, as XPS sees it, less its element's mean in the perfect cell. An initial-state shift has no hole, and is that of the depth of r²SCAN's 1s level, for the metals too. A shift with the hole comes from the cost in total energy of taking an electron from one atom's O 1s, In 3d, Ga 2p or Zn 2p shell and out of the cell, while the valence electrons relax, without spin, and the atoms and the other core electrons are held. That cost less the 1s level's depth is set against its mean over eight O, or two atoms of that metal, drawn at random from the perfect cell, and the difference is added to the initial-state shift. A defect's cell is aligned with the perfect one on the levels of the half of the atoms that lie furthest from the defect. The atoms described are any hydroxyl's O, the nearest metal to any H on metal and, where electrons are trapped, the nearby metal or pair of metals whose spheres gain most s electrons in r²SCAN. Beside an H, those must also match the metals that hold the electrons in our DFT code. If that leaves no O or no metal, the most changed one is added, which is that within 4 Å whose 1s level the defect moves most, up or down. In, Ga and Zn count as bonded to O within 2.65, 2.35 and 2.5 Å, and to H within 2.45, 2.2 and 2.25, and H to O within 1.3.", "film's_making": "The film is modelled by 7 cubic, periodic and stoichiometric cells of 162 atoms, with no surface and no hydrogen of their own. A learned potential cooled each from a melt, at 10 K/ps from 1,900 to 700 K, at no pressure. 1 more of this film's cells was dropped for beginning to crystallise. r²SCAN relaxed the cells to zero pressure, though a cube keeps a shear stress of about 1 GPa, and aged them: it put a vacancy (neutral, and +2) or a proton at each O, or a hydride beside each metal atom, relaxed, undid that and relaxed again, and kept any form that was over 0.04 eV lower with no O–O or metal–metal bond. A wider search can still find lower ones. A sputtered or ALD film isn't made so, and its structure may differ.", "known_errors": "An initial-state shift can have the wrong sign beside a defect: in our first 450 or so defects, r²SCAN's hole added 0.4 to 1.0 eV at a hydroxyl, and took 0.3 to 1.0 eV from a metal with trapped electrons, 0.2 ± 0.1 from a hydride's metal and 0.1 ± 0.2 from an O beside a vacancy. Beside a charged defect that was alone, with no free carriers, the shifts would be roughly 0.2 eV higher for each positive charge and lower for each negative one, which can be 100% of them, and that isn't added. The few drawn atoms leave the zero of the shifts with a hole unsure by about 0.04 eV, or 8% of a shift of 0.5 eV. In five defects' cells, a cutoff of 600 eV or four k-points moved r²SCAN's shifts by at most 0.01 eV, or 2% of their mean size. Between gases, such shifts were within about 5% of those of PySCF with all electrons, though each metal had only two or three gases. No larger cell was tried, and no second code has repeated a film.", "lab_check": "Against hydroxyls' measured O 1s shifts in eight crystalline hydroxides and oxyhydroxides, r²SCAN's were 14% (0.16 eV) off on average, mostly too small, which passes our bar of 25%. LAK's and HSE06's were 12% off. In amorphous InGaZnO₄, ZnGa₂O₄ and ZnAl₂O₄, seven separations of O 1s from a metal's line, less the same in that metal's own oxide, were 92% (0.23 eV) off in r²SCAN, which misses that bar, though the sources themselves scatter by 0.1 to 0.3 eV. The shifts of metal–metal bonds in GaSe and InSe had the right sign and were 33% too small, but are too few for a test. No shift at a vacancy or a hydride was checked.", "series": "XPS shifts: added H atoms in amorphous In–Ga–Zn oxide (In:Ga:Zn = 5:1:6)", "cell": {"name": "cell 1, site 149", "atoms_with_no_defect": "In30 Ga6 Zn36 O90", "side_Å": 12.66, "film's_density_g/cm³": 6.14}, "charge": "+1", "hydrogen_is": "a hydroxyl", "atoms_within_4_Å_of_the_defect_or_described_below,_by_their_numbers_in_this_cell,_xyz_in_Å": "H 162: 0.00 0.00 0.00; O 148: -0.79 0.58 0.15; O 83: 1.24 -1.00 -0.67; In 10: 0.72 -0.04 -2.42; O 90: 1.45 2.09 0.55; In 11: -2.55 -0.30 -0.70; In 25: -1.34 0.43 2.27; Zn 63: 2.49 -0.93 0.80; O 136: -1.34 -0.72 -2.47; Zn 39: -0.26 2.95 0.60; Zn 44: 0.62 -2.81 -0.98; O 104: -0.74 -3.17 0.25; O 85: -2.92 -0.74 1.36; O 149: 0.57 1.09 3.23; O 129: -0.64 -1.52 3.09; Zn 40: 1.25 -0.81 3.23; O 94: 1.78 -2.43 1.91; O 115: -1.77 2.60 1.96; In 2: 2.43 2.65 -1.16; O 79: 2.26 1.33 -2.78; O 99: -1.71 3.35 -0.78; O 82: 3.01 0.06 2.43; In 26: 2.35 2.06 2.42", "atoms": [{"line": "O 1s of atom 148", "is": "a hydroxyl's O", "neighbours_(and_how_many_O_each_metal_has)": "In at 2.14 Å (5 O), In at 2.20 Å (6 O), Zn at 2.47 Å (5 O); H at 0.994 Å", "from_the_defect_Å": 0.99, "in_the_perfect_film": "In at 2.15 Å (6 O), In at 2.17 Å (5 O), In at 2.22 Å (6 O), Zn at 2.34 Å (5 O)", "moved_from_there_Å": 1.2, "initial-state_shift_in_r²SCAN_eV": 0.63, "of_which_the_change_from_the_perfect_film_eV": 0.82, "shift_with_the_hole_eV": {"r²SCAN": 1.17, "LAK": 1.31, "HSE06": 1.2}}, {"line": "In 3d of atom 10", "is": "the most changed metal within 4 Å", "neighbours": "O at 2.06, 2.09, 2.15, 2.17 and 2.19 Å; nearest metal Zn at 2.98 Å", "from_the_defect_Å": 2.52, "in_the_perfect_film": "O at 2.09, 2.14, 2.17, 2.22, 2.27 and 2.32 Å; nearest metal Zn at 3.06 Å", "moved_from_there_Å": 0.23, "initial-state_shift_in_r²SCAN_eV": 0.19, "of_which_the_change_from_the_perfect_film_eV": 0.39, "shift_with_the_hole_eV": {"r²SCAN": 0.17, "LAK": 0.18, "HSE06": 0.19}}], "other_atoms_within_4_Å": {"columns": "the atom (and its neighbours), its distance from the defect in Å, its initial-state shift in r²SCAN, and the change in that from the perfect film, in eV", "rows": ["O 83 (InZn2) 1.72 0.04 0.21", "O 90 (In2Zn) 2.61 -0.28 -0.07", "In 11 (5 O, was 6 O) 2.66 0.26 0.17", "In 25 (6 O, was 5 O) 2.67 -0.13 -0.30", "Zn 63 (4 O) 2.78 -0.17 -0.08", "O 136 (In3Zn) 2.90 0.18 0.31", "Zn 39 (5 O) 3.02 -0.03 0.07", "Zn 44 (4 O) 3.04 0.32 0.10", "O 104 (In2Zn) 3.27 -0.19 0.01", "O 85 (In2Zn2) 3.31 -0.17 -0.32", "O 149 (In2Zn2) 3.45 -0.34 -0.20", "O 129 (In3Zn) 3.50 -0.01 -0.03", "Zn 40 (5 O) 3.56 -0.24 -0.04", "O 94 (In2Zn2) 3.57 -0.23 0.02", "O 115 (InZn3) 3.71 0.27 -0.14", "In 2 (4 O) 3.77 -0.08 -0.11", "O 79 (In2Zn, was In2Zn2) 3.82 -0.09 0.07", "O 99 (InZn3) 3.84 0.60 0.56", "O 82 (InZn3) 3.86 -0.30 -0.04", "In 26 (5 O) 3.96 -0.25 -0.07"]}, "initial-state_shifts_in_r²SCAN_of_the_cell's_89_O_other_than_a_hydroxyl's": {"mean_change_from_the_perfect_film_of_the_12_within_4_Å_eV": 0.03, "greatest_eV": {"here": 1.06, "at_the_same_sites_in_the_perfect_film": 1.07}, "number_over_+0.8_eV": {"here": 3, "at_the_same_sites_in_the_perfect_film": 1}}, "rough_addition_to_the_shifts_beside_the_defect_if_it_were_alone,_with_no_background_or_free_carriers,_as_a_point_charge_in_the_film's_calculated_static_permittivity_eV": 0.19, "mean_seconds_for_one_hole_on_16_vCPUs,_with_the_last_two_starting_from_r²SCAN's_orbitals": {"the start in PBEsol": 200, "r²SCAN": 352, "LAK": 412, "HSE06": 2188}, "run_times": ["r²SCAN ground state, with core levels and field gradients, in VASP, 2 runs (162 to 163 atoms): 756 to 847 s each on 16 vCPUs (AMD EPYC).", "single points with a core hole in r²SCAN, then LAK, then HSE06, in VASP, 2 runs (163 atoms): 2,886 to 3,421 s each on 16 vCPUs (AMD EPYC).", "LAK ground state, with core levels and field gradients, in VASP (163 atoms): 541 s on 16 vCPUs (AMD EPYC).", "HSE06 ground state, with core levels and field gradients, in VASP (163 atoms): 2,408 s on 16 vCPUs (AMD EPYC)."]}